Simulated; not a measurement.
{"formula": "La3Mn2N5", "space_group": "Immm", "property": "orbital make-up of the electronic states", "method": {"name": "r²SCAN, with Löwdin's projections of the states", "program": "our DFT code", "known_error": "In our tests on 61 crystals, our DFT code and VASP agreed within 0.05 eV on a centre and 1 point on a share nine times in ten, but another choice of orbitals often changes a share by 10 to 60% of itself, and typically moves a centre by 0.1 eV, or by 0.3 for an early metal's d and 0.7 for a metal's p."}, "notes": ["Our DFT code projects the states on free atoms' orbitals, made orthogonal by Löwdin's method, and our own script averages over energy, so counts and shares are approximate.", "A shell's centre is the mean energy of the middle 80% of its filled states, over all its element's atoms, and its marks are the means around their 10% and 90% points. Its count includes its share of the bonds, so a formally empty shell has one too.", "What a shell has below the lowest energy that is counted, as in the 2s bands of N, O and F, is left out, so its count can be short.", "Energies are from the Fermi level, and states are counted down to −12 eV. A shell may have gaps between its marks, so its centre is a mean and needn't be a level. Weight in a distant band can pull a mark far out, and the centre too.", "Densities of states are of both spins, and are converged to about 5%, except beside narrow peaks and in dips. Those at the Fermi level are averaged over about 0.1 eV, so beside a steep edge they take in its tail.", "The rest of the states lies in shells that aren't named, such as most elements' outer s, or in no orbital, as between the atoms. Most metals' empty p shells aren't projected on, so their neighbours' counts and shares take in part of that weight.", "The d shell of La is wide enough to take in part of the neighbours' states, so its weight in the filled states and at the Fermi level can be too high.", "The f shell of La is empty in the free atom, so its count is mixed in from other states, and its weight in the filled states and at the Fermi level depends much on the projection.", "The remaining notes are on the crystal's structure and ground state.", "r²SCAN can give a metal moments that are too large, or that the real one lacks, and can choose the wrong order."], "caution": "The crystal's structure or ground state is in some doubt; see the notes after the results.", "values": {"filled_shells": {"La 5d": {"electrons_per_atom": 1.5, "centre_eV": -2.33, "lower_mark_eV": -4.3, "upper_mark_eV": -0.7}, "La 4f": {"electrons_per_atom": 0.2, "centre_eV": -1.48, "lower_mark_eV": -3.8, "upper_mark_eV": -0.3}, "Mn 3d": {"electrons_per_atom": 5.1, "centre_eV": -3.18, "lower_mark_eV": -4.5, "upper_mark_eV": -1.0}, "N 2p": {"electrons_per_atom": 4.1, "centre_eV": -2.29, "lower_mark_eV": -4.5, "upper_mark_eV": -0.5}}, "states_at_the_fermi_level_per_eV_per_atom": 0.18, "mean_states_per_eV_per_atom_in_ranges_from_the_fermi_level": {"−1.5 to 0 eV": 0.75, "−0.3 to 0 eV": 0.54, "0 to 0.3 eV": 0.18, "0 to 1.5 eV": 0.18}, "shares_at_the_fermi_level_percent": {"N 2p": 44, "Mn 3d": 24, "La 5d": 20, "La 4f": 5, "the rest": 7}, "states_at_the_fermi_level_per_eV_per_atom_of_its_element": {"La 5d": 0.12, "La 4f": 0.032, "Mn 3d": 0.21, "N 2p": 0.15}}, "structure": {"cell": {"a": 3.563, "b": 3.935, "c": 20.834}, "sites": [["La", "2a", 0, 0, 0], ["La", "4i", 0, 0, 0.187], ["Mn", "4i", 0, 0, 0.4044], ["N", "2c", 0.5, 0.5, 0], ["N", "4i", 0, 0, 0.3088], ["N", "4j", 0.5, 0, 0.0966]], "relaxed_in": "r²SCAN", "starting_structure": "a calculated one, made by putting other elements into a structure from the Materials Project or the Crystallography Open Database and relaxing it with the learned potential PET-OMat"}, "ground_state": {"method": "r²SCAN", "program": "our DFT code", "energy_above_hull_meV_per_atom": 36, "magnetic_order": "antiferromagnetic"}, "notes_on_the_results": {"notes": ["Within 1.5 eV of the Fermi level the density of states, per eV and atom and averaged over about 0.1 eV, is highest (0.98) at −1.25 eV. Within 1.5 eV of the Fermi level it is lowest (0.091) at +1.20 eV.", "The remaining notes are on the crystal's structure and ground state.", "The ground state's bands, in r²SCAN, touch or overlap only slightly, and that functional can close a real gap."]}, "run_times": {"this_property": ["Our DFT code, r²SCAN single point with density of states (20 atoms, 7×7×7 k-mesh, 13×13×13 k-mesh for the density of states, spin-polarised): 2.5 min on 16 vCPUs (AMD EPYC)."]}}